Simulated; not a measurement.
{"series": "on β-Si₃N₄(0001) with 6.0 NH₂ and 6.0 NH per nm²: first GaL₃ binds at N–H and loses L as HL; and in this step NH₃ replaces the grafted group's L with NH₂, releasing HL, helped by one NH₃ from the gas, which passes the proton on", "what_changes": "the ligand L", "about": "These values are gathered from the members' own records, and the series may have further members that aren't given here. A pair of members is compared in the methods that have both. The methods disagree on it if two put it in opposite orders, each by more than any stated margin, and it's otherwise too close to tell if one is within that margin. Signs are counted likewise. A percentage is null where the mean size is within the margin. Agreement between methods doesn't show that they're right.", "quantities": [{"quantity": "the barrier from the lowest earlier minimum on the surface to the saddle, in eV", "methods_and_checks": ["Plane-wave PAW DFT on slabs in VASP 6.6.1, with no zero-point terms. A learned potential proposed the structures, r²SCAN+rVV10 converged them, and any other method is a single point on those. This sort of step missed our check against measurements. Against 4 measured apparent activation energies, of silanes with silica's OH and of water with Al–CH₃, with zero-point terms added, r²SCAN+rVV10 was off by 0.27 eV on average (31% of their mean size), and too low in 2. On the same structures the error was 0.26 eV (30%) in HSE06-D3(BJ), 0.28 eV (33%) in rev-vdW-DF2, 0.48 eV (56%) in RPBE. Of 5 differences over 0.3 eV between those cases, r²SCAN+rVV10 had the right sign in 3, and was off by 0.45 eV (55%) on average. One reference was measured in supercritical CO₂, and one is our slope through two measured rates. No barrier of a metal precursor, or on a nitride, was checked. As a rough test of energies, one molecule's ligand exchanges in r²SCAN+rVV10 released this share of a whole cycle's measured heat, which includes the film's condensation: 72% for Al₂O₃. These checks, and any counts of repeated searches, are from calculations in our DFT code, another code. On our DFT code's structures for 81 cases, VASP's barriers and energies differed from that code's by a mean 0.016 eV in r²SCAN+rVV10 (1.4% of their mean size), by 0.009 eV or less in HSE06-D3(BJ) and RPBE (under 1%), and by 0.031 eV in rev-vdW-DF2 (3%). In the 38 quickest of 64 cases that were repeated whole, r²SCAN+rVV10's values differed by a median 0.013 eV (1%). But three of those searches ended with another path or site, and had values up to fourfold, or 1.5 eV, apart. RPBE has no dispersion term, so can put a state that dispersion binds, as it does a large adsorbed molecule, far too high. The methods' agreement is therefore also counted without it. A value “on a cluster” is a hybrid's on the slab, corrected to the named method on a cluster that is cut from it, and so isn't independent of that hybrid's."], "members": [{"member": "Et", "note": "Its own record lists a doubt.", "r²SCAN+rVV10": 1.74, "HSE06-D3(BJ)": 1.81, "rev-vdW-DF2": 1.58, "RPBE": 1.22, "ωB97M-V on a cluster": 1.99}, {"member": "Me", "note": "Its own record lists a doubt.", "r²SCAN+rVV10": 1.72, "HSE06-D3(BJ)": 1.78, "rev-vdW-DF2": 1.55, "RPBE": 1.4, "ωB97M-V on a cluster": 1.94}], "agreement": {"margin": 0.03, "all methods but RPBE and ωB97M-V on a cluster": {"on_each_member's_sign": {"agree": 2, "disagree": 0}, "on_each_pair's_order": {"agree": 0, "disagree": 0, "too_close_to_tell": 1}}, "all methods": {"on_each_member's_sign": {"agree": 2, "disagree": 0}, "on_each_pair's_order": {"agree": 0, "disagree": 1}}, "HSE06-D3(BJ) against r²SCAN+rVV10": {"on_each_member's_sign": {"agree": 2, "disagree": 0}, "on_each_pair's_order": {"agree": 0, "disagree": 0, "too_close_to_tell": 1}, "mean_difference": 0.065, "mean_absolute_difference_as_percent_of_the_mean_size": 3.8, "mean_absolute_difference_in_changes_between_members_as_percent_of_their_mean_size": null}, "rev-vdW-DF2 against r²SCAN+rVV10": {"on_each_member's_sign": {"agree": 2, "disagree": 0}, "on_each_pair's_order": {"agree": 0, "disagree": 0, "too_close_to_tell": 1}, "mean_difference": -0.165, "mean_absolute_difference_as_percent_of_the_mean_size": 9.5, "mean_absolute_difference_in_changes_between_members_as_percent_of_their_mean_size": null}, "RPBE against r²SCAN+rVV10": {"on_each_member's_sign": {"agree": 2, "disagree": 0}, "on_each_pair's_order": {"agree": 0, "disagree": 0, "too_close_to_tell": 1}, "mean_difference": -0.42, "mean_absolute_difference_as_percent_of_the_mean_size": 24.3, "mean_absolute_difference_in_changes_between_members_as_percent_of_their_mean_size": null}, "ωB97M-V on a cluster against r²SCAN+rVV10": {"on_each_member's_sign": {"agree": 2, "disagree": 0}, "on_each_pair's_order": {"agree": 0, "disagree": 0, "too_close_to_tell": 1}, "mean_difference": 0.235, "mean_absolute_difference_as_percent_of_the_mean_size": 13.6, "mean_absolute_difference_in_changes_between_members_as_percent_of_their_mean_size": null}}}, {"quantity": "the largest rise on the whole way from the reactants to the products, any desorption included, in eV", "methods_and_checks": ["Plane-wave PAW DFT on slabs in VASP 6.6.1, with no zero-point terms. A learned potential proposed the structures, r²SCAN+rVV10 converged them, and any other method is a single point on those. This sort of step missed our check against measurements. Against 4 measured apparent activation energies, of silanes with silica's OH and of water with Al–CH₃, with zero-point terms added, r²SCAN+rVV10 was off by 0.27 eV on average (31% of their mean size), and too low in 2. On the same structures the error was 0.26 eV (30%) in HSE06-D3(BJ), 0.28 eV (33%) in rev-vdW-DF2, 0.48 eV (56%) in RPBE. Of 5 differences over 0.3 eV between those cases, r²SCAN+rVV10 had the right sign in 3, and was off by 0.45 eV (55%) on average. One reference was measured in supercritical CO₂, and one is our slope through two measured rates. No barrier of a metal precursor, or on a nitride, was checked. As a rough test of energies, one molecule's ligand exchanges in r²SCAN+rVV10 released this share of a whole cycle's measured heat, which includes the film's condensation: 72% for Al₂O₃. These checks, and any counts of repeated searches, are from calculations in our DFT code, another code. On our DFT code's structures for 81 cases, VASP's barriers and energies differed from that code's by a mean 0.016 eV in r²SCAN+rVV10 (1.4% of their mean size), by 0.009 eV or less in HSE06-D3(BJ) and RPBE (under 1%), and by 0.031 eV in rev-vdW-DF2 (3%). In the 38 quickest of 64 cases that were repeated whole, r²SCAN+rVV10's values differed by a median 0.013 eV (1%). But three of those searches ended with another path or site, and had values up to fourfold, or 1.5 eV, apart. RPBE has no dispersion term, so can put a state that dispersion binds, as it does a large adsorbed molecule, far too high. The methods' agreement is therefore also counted without it. A value “on a cluster” is a hybrid's on the slab, corrected to the named method on a cluster that is cut from it, and so isn't independent of that hybrid's."], "members": [{"member": "Et", "note": "Its own record lists a doubt.", "r²SCAN+rVV10": 1.74, "HSE06-D3(BJ)": 1.81, "rev-vdW-DF2": 1.58, "RPBE": 1.22, "ωB97M-V on a cluster": 1.99}, {"member": "Me", "note": "Its own record lists a doubt.", "r²SCAN+rVV10": 1.72, "HSE06-D3(BJ)": 1.78, "rev-vdW-DF2": 1.55, "RPBE": 1.4, "ωB97M-V on a cluster": 1.94}], "agreement": {"margin": 0.03, "all methods but RPBE and ωB97M-V on a cluster": {"on_each_member's_sign": {"agree": 2, "disagree": 0}, "on_each_pair's_order": {"agree": 0, "disagree": 0, "too_close_to_tell": 1}}, "all methods": {"on_each_member's_sign": {"agree": 2, "disagree": 0}, "on_each_pair's_order": {"agree": 0, "disagree": 1}}, "HSE06-D3(BJ) against r²SCAN+rVV10": {"on_each_member's_sign": {"agree": 2, "disagree": 0}, "on_each_pair's_order": {"agree": 0, "disagree": 0, "too_close_to_tell": 1}, "mean_difference": 0.065, "mean_absolute_difference_as_percent_of_the_mean_size": 3.8, "mean_absolute_difference_in_changes_between_members_as_percent_of_their_mean_size": null}, "rev-vdW-DF2 against r²SCAN+rVV10": {"on_each_member's_sign": {"agree": 2, "disagree": 0}, "on_each_pair's_order": {"agree": 0, "disagree": 0, "too_close_to_tell": 1}, "mean_difference": -0.165, "mean_absolute_difference_as_percent_of_the_mean_size": 9.5, "mean_absolute_difference_in_changes_between_members_as_percent_of_their_mean_size": null}, "RPBE against r²SCAN+rVV10": {"on_each_member's_sign": {"agree": 2, "disagree": 0}, "on_each_pair's_order": {"agree": 0, "disagree": 0, "too_close_to_tell": 1}, "mean_difference": -0.42, "mean_absolute_difference_as_percent_of_the_mean_size": 24.3, "mean_absolute_difference_in_changes_between_members_as_percent_of_their_mean_size": null}, "ωB97M-V on a cluster against r²SCAN+rVV10": {"on_each_member's_sign": {"agree": 2, "disagree": 0}, "on_each_pair's_order": {"agree": 0, "disagree": 0, "too_close_to_tell": 1}, "mean_difference": 0.235, "mean_absolute_difference_as_percent_of_the_mean_size": 13.6, "mean_absolute_difference_in_changes_between_members_as_percent_of_their_mean_size": null}}}, {"quantity": "the saddle's energy from the gas, in eV", "methods_and_checks": ["Plane-wave PAW DFT on slabs in VASP 6.6.1, with no zero-point terms. A learned potential proposed the structures, r²SCAN+rVV10 converged them, and any other method is a single point on those. This sort of step missed our check against measurements. Against 4 measured apparent activation energies, of silanes with silica's OH and of water with Al–CH₃, with zero-point terms added, r²SCAN+rVV10 was off by 0.27 eV on average (31% of their mean size), and too low in 2. On the same structures the error was 0.26 eV (30%) in HSE06-D3(BJ), 0.28 eV (33%) in rev-vdW-DF2, 0.48 eV (56%) in RPBE. Of 5 differences over 0.3 eV between those cases, r²SCAN+rVV10 had the right sign in 3, and was off by 0.45 eV (55%) on average. One reference was measured in supercritical CO₂, and one is our slope through two measured rates. No barrier of a metal precursor, or on a nitride, was checked. As a rough test of energies, one molecule's ligand exchanges in r²SCAN+rVV10 released this share of a whole cycle's measured heat, which includes the film's condensation: 72% for Al₂O₃. These checks, and any counts of repeated searches, are from calculations in our DFT code, another code. On our DFT code's structures for 81 cases, VASP's barriers and energies differed from that code's by a mean 0.016 eV in r²SCAN+rVV10 (1.4% of their mean size), by 0.009 eV or less in HSE06-D3(BJ) and RPBE (under 1%), and by 0.031 eV in rev-vdW-DF2 (3%). In the 38 quickest of 64 cases that were repeated whole, r²SCAN+rVV10's values differed by a median 0.013 eV (1%). But three of those searches ended with another path or site, and had values up to fourfold, or 1.5 eV, apart. RPBE has no dispersion term, so can put a state that dispersion binds, as it does a large adsorbed molecule, far too high. The methods' agreement is therefore also counted without it. A value “on a cluster” is a hybrid's on the slab, corrected to the named method on a cluster that is cut from it, and so isn't independent of that hybrid's."], "members": [{"member": "Et", "note": "Its own record lists a doubt.", "r²SCAN+rVV10": 0.91, "HSE06-D3(BJ)": 1.0, "rev-vdW-DF2": 0.81, "RPBE": 1.12, "ωB97M-V on a cluster": 1.22}, {"member": "Me", "note": "Its own record lists a doubt.", "r²SCAN+rVV10": 0.85, "HSE06-D3(BJ)": 0.94, "rev-vdW-DF2": 0.75, "RPBE": 1.2, "ωB97M-V on a cluster": 1.16}], "agreement": {"margin": 0.03, "all methods but RPBE and ωB97M-V on a cluster": {"on_each_member's_sign": {"agree": 2, "disagree": 0}, "on_each_pair's_order": {"agree": 1, "disagree": 0}}, "all methods": {"on_each_member's_sign": {"agree": 2, "disagree": 0}, "on_each_pair's_order": {"agree": 0, "disagree": 1}}, "HSE06-D3(BJ) against r²SCAN+rVV10": {"on_each_member's_sign": {"agree": 2, "disagree": 0}, "on_each_pair's_order": {"agree": 1, "disagree": 0}, "mean_difference": 0.09, "mean_absolute_difference_as_percent_of_the_mean_size": 10.2, "mean_absolute_difference_in_changes_between_members_as_percent_of_their_mean_size": 0.0}, "rev-vdW-DF2 against r²SCAN+rVV10": {"on_each_member's_sign": {"agree": 2, "disagree": 0}, "on_each_pair's_order": {"agree": 1, "disagree": 0}, "mean_difference": -0.1, "mean_absolute_difference_as_percent_of_the_mean_size": 11.4, "mean_absolute_difference_in_changes_between_members_as_percent_of_their_mean_size": 0.0}, "RPBE against r²SCAN+rVV10": {"on_each_member's_sign": {"agree": 2, "disagree": 0}, "on_each_pair's_order": {"agree": 0, "disagree": 1}, "mean_difference": 0.28, "mean_absolute_difference_as_percent_of_the_mean_size": 31.8, "mean_absolute_difference_in_changes_between_members_as_percent_of_their_mean_size": 233.3}, "ωB97M-V on a cluster against r²SCAN+rVV10": {"on_each_member's_sign": {"agree": 2, "disagree": 0}, "on_each_pair's_order": {"agree": 1, "disagree": 0}, "mean_difference": 0.31, "mean_absolute_difference_as_percent_of_the_mean_size": 35.2, "mean_absolute_difference_in_changes_between_members_as_percent_of_their_mean_size": 0.0}}}, {"quantity": "the adsorption energy, in eV", "methods_and_checks": ["Plane-wave PAW DFT on slabs in VASP 6.6.1, with no zero-point terms. A learned potential proposed the structures, r²SCAN+rVV10 converged them, and any other method is a single point on those. This sort of step missed our check against measurements. Against 4 measured apparent activation energies, of silanes with silica's OH and of water with Al–CH₃, with zero-point terms added, r²SCAN+rVV10 was off by 0.27 eV on average (31% of their mean size), and too low in 2. On the same structures the error was 0.26 eV (30%) in HSE06-D3(BJ), 0.28 eV (33%) in rev-vdW-DF2, 0.48 eV (56%) in RPBE. Of 5 differences over 0.3 eV between those cases, r²SCAN+rVV10 had the right sign in 3, and was off by 0.45 eV (55%) on average. One reference was measured in supercritical CO₂, and one is our slope through two measured rates. No barrier of a metal precursor, or on a nitride, was checked. As a rough test of energies, one molecule's ligand exchanges in r²SCAN+rVV10 released this share of a whole cycle's measured heat, which includes the film's condensation: 72% for Al₂O₃. These checks, and any counts of repeated searches, are from calculations in our DFT code, another code. On our DFT code's structures for 81 cases, VASP's barriers and energies differed from that code's by a mean 0.016 eV in r²SCAN+rVV10 (1.4% of their mean size), by 0.009 eV or less in HSE06-D3(BJ) and RPBE (under 1%), and by 0.031 eV in rev-vdW-DF2 (3%). In the 38 quickest of 64 cases that were repeated whole, r²SCAN+rVV10's values differed by a median 0.013 eV (1%). But three of those searches ended with another path or site, and had values up to fourfold, or 1.5 eV, apart. RPBE has no dispersion term, so can put a state that dispersion binds, as it does a large adsorbed molecule, far too high. The methods' agreement is therefore also counted without it. A value “on a cluster” is a hybrid's on the slab, corrected to the named method on a cluster that is cut from it, and so isn't independent of that hybrid's."], "members": [{"member": "Et", "note": "Its own record lists a doubt.", "r²SCAN+rVV10": -0.83, "HSE06-D3(BJ)": -0.81, "rev-vdW-DF2": -0.77, "RPBE": -0.1, "ωB97M-V on a cluster": -0.77}, {"member": "Me", "note": "Its own record lists a doubt.", "r²SCAN+rVV10": -0.86, "HSE06-D3(BJ)": -0.85, "rev-vdW-DF2": -0.8, "RPBE": -0.2, "ωB97M-V on a cluster": -0.78}], "agreement": {"margin": 0.03, "all methods but RPBE and ωB97M-V on a cluster": {"on_each_member's_sign": {"agree": 2, "disagree": 0}, "on_each_pair's_order": {"agree": 0, "disagree": 0, "too_close_to_tell": 1}}, "all methods": {"on_each_member's_sign": {"agree": 2, "disagree": 0}, "on_each_pair's_order": {"agree": 0, "disagree": 0, "too_close_to_tell": 1}}, "HSE06-D3(BJ) against r²SCAN+rVV10": {"on_each_member's_sign": {"agree": 2, "disagree": 0}, "on_each_pair's_order": {"agree": 0, "disagree": 0, "too_close_to_tell": 1}, "mean_difference": 0.015, "mean_absolute_difference_as_percent_of_the_mean_size": 1.8, "mean_absolute_difference_in_changes_between_members_as_percent_of_their_mean_size": 33.3}, "rev-vdW-DF2 against r²SCAN+rVV10": {"on_each_member's_sign": {"agree": 2, "disagree": 0}, "on_each_pair's_order": {"agree": 0, "disagree": 0, "too_close_to_tell": 1}, "mean_difference": 0.06, "mean_absolute_difference_as_percent_of_the_mean_size": 7.1, "mean_absolute_difference_in_changes_between_members_as_percent_of_their_mean_size": 0.0}, "RPBE against r²SCAN+rVV10": {"on_each_member's_sign": {"agree": 2, "disagree": 0}, "on_each_pair's_order": {"agree": 0, "disagree": 0, "too_close_to_tell": 1}, "mean_difference": 0.695, "mean_absolute_difference_as_percent_of_the_mean_size": 82.2, "mean_absolute_difference_in_changes_between_members_as_percent_of_their_mean_size": 233.3}, "ωB97M-V on a cluster against r²SCAN+rVV10": {"on_each_member's_sign": {"agree": 2, "disagree": 0}, "on_each_pair's_order": {"agree": 0, "disagree": 0, "too_close_to_tell": 1}, "mean_difference": 0.07, "mean_absolute_difference_as_percent_of_the_mean_size": 8.3, "mean_absolute_difference_in_changes_between_members_as_percent_of_their_mean_size": 66.7}}}, {"quantity": "the reaction energy, in eV", "methods_and_checks": ["Plane-wave PAW DFT on slabs in VASP 6.6.1, with no zero-point terms. A learned potential proposed the structures, r²SCAN+rVV10 converged them, and any other method is a single point on those. This sort of step missed our check against measurements. Against 4 measured apparent activation energies, of silanes with silica's OH and of water with Al–CH₃, with zero-point terms added, r²SCAN+rVV10 was off by 0.27 eV on average (31% of their mean size), and too low in 2. On the same structures the error was 0.26 eV (30%) in HSE06-D3(BJ), 0.28 eV (33%) in rev-vdW-DF2, 0.48 eV (56%) in RPBE. Of 5 differences over 0.3 eV between those cases, r²SCAN+rVV10 had the right sign in 3, and was off by 0.45 eV (55%) on average. One reference was measured in supercritical CO₂, and one is our slope through two measured rates. No barrier of a metal precursor, or on a nitride, was checked. As a rough test of energies, one molecule's ligand exchanges in r²SCAN+rVV10 released this share of a whole cycle's measured heat, which includes the film's condensation: 72% for Al₂O₃. These checks, and any counts of repeated searches, are from calculations in our DFT code, another code. On our DFT code's structures for 81 cases, VASP's barriers and energies differed from that code's by a mean 0.016 eV in r²SCAN+rVV10 (1.4% of their mean size), by 0.009 eV or less in HSE06-D3(BJ) and RPBE (under 1%), and by 0.031 eV in rev-vdW-DF2 (3%). In the 38 quickest of 64 cases that were repeated whole, r²SCAN+rVV10's values differed by a median 0.013 eV (1%). But three of those searches ended with another path or site, and had values up to fourfold, or 1.5 eV, apart. RPBE has no dispersion term, so can put a state that dispersion binds, as it does a large adsorbed molecule, far too high. The methods' agreement is therefore also counted without it. A value “on a cluster” is a hybrid's on the slab, corrected to the named method on a cluster that is cut from it, and so isn't independent of that hybrid's."], "members": [{"member": "Et", "note": "Its own record lists a doubt. In RPBE another of its products lies lower.", "r²SCAN+rVV10": -0.81, "HSE06-D3(BJ)": -0.79, "rev-vdW-DF2": -0.78, "RPBE": -1.01}, {"member": "Me", "note": "Its own record lists a doubt. In RPBE another of its products lies lower.", "r²SCAN+rVV10": -0.89, "HSE06-D3(BJ)": -0.85, "rev-vdW-DF2": -0.85, "RPBE": -0.82}], "agreement": {"margin": 0.03, "all methods but RPBE": {"on_each_member's_sign": {"agree": 2, "disagree": 0}, "on_each_pair's_order": {"agree": 1, "disagree": 0}}, "all methods": {"on_each_member's_sign": {"agree": 2, "disagree": 0}, "on_each_pair's_order": {"agree": 0, "disagree": 1}}, "HSE06-D3(BJ) against r²SCAN+rVV10": {"on_each_member's_sign": {"agree": 2, "disagree": 0}, "on_each_pair's_order": {"agree": 1, "disagree": 0}, "mean_difference": 0.03, "mean_absolute_difference_as_percent_of_the_mean_size": 3.5, "mean_absolute_difference_in_changes_between_members_as_percent_of_their_mean_size": 25.0}, "rev-vdW-DF2 against r²SCAN+rVV10": {"on_each_member's_sign": {"agree": 2, "disagree": 0}, "on_each_pair's_order": {"agree": 1, "disagree": 0}, "mean_difference": 0.035, "mean_absolute_difference_as_percent_of_the_mean_size": 4.1, "mean_absolute_difference_in_changes_between_members_as_percent_of_their_mean_size": 12.5}, "RPBE against r²SCAN+rVV10": {"on_each_member's_sign": {"agree": 2, "disagree": 0}, "on_each_pair's_order": {"agree": 0, "disagree": 1}, "mean_difference": -0.065, "mean_absolute_difference_as_percent_of_the_mean_size": 15.9, "mean_absolute_difference_in_changes_between_members_as_percent_of_their_mean_size": 337.5}}}]}